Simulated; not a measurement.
{"formula": "CsRb4CuSb2", "space_group": "R-3m", "property": "Mössbauer parameters", "of": {"nucleus": "121Sb"}, "method": {"name": "r²SCAN+rVV10", "program": "dft", "known_error": "In our tests its isomer shifts missed 16 measured ones by 0.5 mm/s on average, and its quadrupole couplings missed 83 measured ones of various elements, three of them Sb's, by 10% in the median."}, "notes": ["The parameters are for atoms at rest. Velocities are for the γ ray of 37.13 keV. The coupling is eQVzz, for the ground level's tabulated quadrupole moment Q of −543 mb (Stone, IAEA, INDC(NDS)-0833, 2021).", "The isomer shift is against InSb, from the density at the nucleus by a straight line that is fitted to the measured shifts of 16 sites. In our tests that line put InSb itself at +0.47 mm/s, and not at zero. How well it ranks similar crystals hasn't been tested.", "Spin–orbit coupling is left out, which can move the gradients at and beside Sb. In our tests it moved some heavy elements' by next to nothing, and Bi's in Bi₂Se₃ by over half.", "The remaining notes are on the crystal's structure and ground state.", "The gap in r²SCAN+rVV10 is typically 20 to 30% too narrow, by our tests."], "values": {"sites": {"Sb": {"isomer_shift_mm_per_s": 1.17, "quadrupole_coupling_mm_per_s": -0.26, "Vzz_1e21_V_per_m2": 0.58, "asymmetry": 0, "Vzz_axis": "along c (towards a neighbouring Cu)"}}}, "structure": {"cell": {"a": 6.162, "c": 28.793}, "sites": [["Cs", "3a", 0, 0, 0], ["Rb", "6c", 0, 0, 0.14], ["Rb", "6c", 0, 0, 0.2834], ["Cu", "3b", 0, 0, 0.5], ["Sb", "6c", 0, 0, 0.4141]], "relaxed_in": "r²SCAN+rVV10", "starting_structure": "a calculated one from the Open Quantum Materials Database"}, "ground_state": {"method": "r²SCAN+rVV10", "program": "dft", "energy_above_hull_meV_per_atom": 5, "magnetic_order": "none"}, "notes_on_the_results": {"notes": ["By Löwdin's projections, Sb's valence shell holds 1.70 s and 4.54 p electrons, of which the p orbital along the axis of Vzz holds 1.44 electrons, and the two across it 1.55 each on average. These counts move charge from anions to cations, so they compare only between sites with like neighbours, and to about 0.03 electron. In our tests an imbalance of under 0.2 electron followed the gradient poorly. In a few test crystals an s electron was worth about −19 mm/s of shift, and a p electron +1."]}, "run_times": {"this_property": ["r²SCAN+rVV10 single point with electric field gradients (8 atoms, 196 k-points): 38 s on 4 vCPUs (Intel Xeon).", "r²SCAN+rVV10 single point (8 atoms, 196 k-points): 46 s on 4 vCPUs (Intel Xeon).", "Together these used 5.6 vCPU-minutes."]}}